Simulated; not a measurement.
{"formula": "NaPt3O4", "space_group": "Pm-3n", "property": "Seebeck coefficient against doping and temperature", "of": {"carriers": "electrons"}, "method": {"name": "Boltzmann equation at a constant relaxation time, on r²SCAN's bands with spin–orbit coupling", "program": "The DFT code and BoltzTraP2 26.3.1", "known_error": "In our tests on six undoped semimetals at 300 K, it had the wrong sign in four, and missed the measured coefficients by 9 to 177 μV/K. In later tests with the DFT code on ScAs and WSi₂, whose bands overlap by over 1 eV, it had the right signs, and missed their small coefficients by up to 7 μV/K. Our only test on a doped crystal whose bands overlap by over 0.1 eV in r²SCAN was Cu₃SbSe₄, which is really a semiconductor, and there it missed measured coefficients by up to 340 μV/K."}, "notes": ["Each mass is that of one parabolic band with as many electrons and the same conductivity or Seebeck coefficient. Those are of the electrons alone, and count the undoped crystal's own among them. The Seebeck mass is null where no such band was found.", "While one sign of carrier conducts, the coefficient depends on how the relaxation time changes with energy, and not on its length. The second set of values has scattering in proportion to the density of states, which in doped crystals missed measurements by more, nearly always falling short, and sometimes had the wrong sign. Among undoped semimetals it had the measured sign in CoSi, NbP, NbAs, TaAs and ScAs, but on r²SCAN's bands not in Fe₂VAl.", "Doping only moves the Fermi level in the static crystal's bands, which is crude at 10²¹ per cm³. Phonon drag and polarons are left out, and whether the crystal can be so doped or so heated isn't calculated."], "caution": "Some of these results are doubtful; see the notes after them.", "structure": {"cell": {"a": 5.701}, "sites": [["Na", "2a", 0, 0, 0], ["Pt", "6c", 0.25, 0, 0.5], ["O", "8e", 0.25, 0.25, 0.25]], "relaxed_in": "r²SCAN", "starting_structure": "a measured one from the Crystallography Open Database"}, "values": {"net_doping_per_cm3": [1e+18, 1e+19, 1e+20, 1e+21], "seebeck_coefficient_microvolt_per_K": {"300 K": [4, 4, 5, 7], "600 K": [8, 8, 8, 12], "900 K": [11, 11, 11, 17]}, "seebeck_coefficient_with_scattering_by_density_of_states_microvolt_per_K": {"300 K": [12, 12, 13, 25], "600 K": [23, 23, 24, 35], "900 K": [26, 26, 28, 40]}, "conductivity_over_relaxation_time_1e18_per_ohm_m_s": {"300 K": [330, 330, 320, 310], "600 K": [320, 320, 320, 300], "900 K": [320, 320, 320, 300]}, "undoped_seebeck_coefficient_microvolt_per_K": {"300 K": 4, "600 K": 8, "900 K": 11}, "undoped_seebeck_coefficient_with_scattering_by_density_of_states_microvolt_per_K": {"300 K": 12, "600 K": 23, "900 K": 26}, "undoped_conductivity_over_relaxation_time_1e18_per_ohm_m_s": {"300 K": 330, "600 K": 320, "900 K": 320}, "undoped_carriers_of_each_sign_per_cm3": {"300 K": 3.2e+21, "600 K": 3.2e+21, "900 K": 3.3e+21}, "fermi_level_above_the_conduction_band_bottom_eV": {"300 K": [1.1, 1.11, 1.11, 1.19], "600 K": [1.1, 1.1, 1.11, 1.18], "900 K": [1.09, 1.1, 1.1, 1.18]}, "conductivity_mass_in_electron_masses": {"300 K": [0.69, 0.69, 0.7, 0.83], "600 K": [0.71, 0.71, 0.72, 0.85], "900 K": [0.74, 0.74, 0.75, 0.87]}, "seebeck_mass_in_electron_masses": {"300 K": [null, null, null, null], "600 K": [null, null, null, null], "900 K": [null, null, null, null]}, "overlap_of_these_bands_eV": 1.84}, "ground_state": {"method": "r²SCAN", "program": "dft", "energy_above_hull_meV_per_atom": 0, "magnetic_order": "none"}, "notes_on_the_results": {"notes": ["The undoped crystal's own electrons and holes change the coefficient by 10 μV/K or more up to 10²¹ per cm³ at 300 K, up to 10²¹ at 600 K and up to 10²¹ at 900 K, and the second set's often at heavier doping and lower temperature too. Those values, of which some even have their sign reversed, hang on the overlap, and on giving electrons and holes the same relaxation time. r²SCAN can close a real gap.", "The bands have an overlap of 1.84 eV, against an overlap of 2.10 eV without spin–orbit coupling. A narrow gap or an overlap can change much with the method, and these results with it.", "Within 0.3 eV of their bottom, the conduction bands have minima at R (one valley). Valleys with a barrier of under 15 meV between them count as one.", "BoltzTraP2 interpolated the bands from 587 k-points that symmetry leaves distinct, and misses further points in and around the overlap by about 3 meV.", "If the real crystal has a gap, even HSE06 may leave it too narrow or closed, since the structure was relaxed without one, which can move the bonds that set it.", "The undoped values hang on the overlap, and the coefficient above all on the assumption that electrons and holes have the same relaxation time.", "No doping that was calculated gives the coefficient the carriers' own sign, so they have no power factor."]}, "run_times": {"this_property": ["r²SCAN+SOC single point with band energies, 6 runs (16 atoms, 250 k-points): from 12 s (bands at 19 k-points) to 42 s (bands at 129 k-points) on 16 vCPUs (AMD EPYC), summing to 2.7 min.", "BoltzTraP2, band interpolation and Boltzmann transport (16 atoms, 17 bands, 587 irreducible k-points): 18 s on 4 vCPUs (AMD EPYC).", "BoltzTraP2, band interpolation and search for valleys (16 atoms, 17 bands, 587 irreducible k-points): 13 s on 4 vCPUs (AMD EPYC).", "Together these used 46 vCPU-minutes."]}}